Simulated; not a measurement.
{"formula": "CrMnFeSi", "space_group": "F-43m", "property": "relaxed structure and formation energy", "method": {"name": "r²SCAN", "program": "dft", "known_error": "On magnetic metals in our tests, it missed measured formation enthalpies by 0.08 eV per atom and volumes by 2% on average. Its competing phases and elements may have used any of our builds. Put on one zero, their energies agreed within 0.13 meV per atom in nine of ten, but about one magnetic run in fifty ended in another state."}, "notes": ["A learned potential took the relaxation's first steps, and DFT finished it. No distortion of lower symmetry was looked for, except any that an order of spins or orbitals brings, so the crystal may be unstable against one.", "The hull is built from a list of measured and predicted phases of these elements, in the same method. Most of those were relaxed by a learned potential and then loosely by DFT, which in a few left the potential's cell as it was.", "In our tests the cohesive energies of 22 transition metals missed by 0.4 eV per atom on average, and a compound carries its elements' errors in proportion.", "The states at the Fermi level are averaged over about 0.1 eV.", "Our list of phases has no other structure of this formula, so none was compared.", "r²SCAN puts the magnetic metals Cr, Fe and Co too low in energy beside many of their compounds, so one that has been made can seem unstable, most of all where that element is among its competing phases. In our tests, the formation energies of CoSb, Co₂P, Zr₂Co, HfCo₂, FeGe, FeSi and Cr₃Si lay about 0.1 to 0.2 eV per atom above measured ones, but those of Pt's alloys with Cr or Fe (CrPt₃, FePt, FePt₃ and Fe₃Pt) lay about as far below.", "r²SCAN can give a metal moments that are too large, or that the real one lacks, and can choose the wrong order."], "values": {"formation_energy_eV_per_atom": -0.087, "energy_above_hull_meV_per_atom": 177, "cohesive_energy_eV_per_atom": 4.1, "band_gap_eV": 0.0, "states_at_fermi_level_per_eV_per_atom": 0.9, "unenhanced_sommerfeld_coefficient_mJ_per_K2_per_mol_of_atoms": 2.13, "density_g_per_cm3": 7.34, "volume_Å3_per_atom": 10.79, "magnetic_order": "ferrimagnetic", "kind_of_order_is_decided_in_this_method": true, "net_moment_μB_per_formula_unit": 1.0, "dimensions_of_bonding": 3, "is_polar": false, "nearest_neighbours_Å": {"Cr–Fe": 2.41, "Cr–Mn": 2.41, "Mn–Si": 2.41}, "neighbours": {"Cr": "4 Mn at 2.41 Å, 4 Fe at 2.41 Å and 6 Si at 2.78 Å", "Mn": "4 Si at 2.41 Å, 4 Cr at 2.41 Å and 6 Fe at 2.78 Å", "Fe": "4 Cr at 2.41 Å, 4 Si at 2.41 Å and 6 Mn at 2.78 Å", "Si": "4 Mn at 2.41 Å, 4 Fe at 2.41 Å and 6 Cr at 2.78 Å"}, "shortest_distances_of_other_pairs_Å": {"Cr–Cr": 3.94, "Mn–Mn": 3.94, "Fe–Fe": 3.94, "Si–Si": 3.94}, "lowest_mixture_of_other_formulas": [{"formula": "MnFeSi", "space_group": "Pnma", "share_of_atoms": 0.75, "formation_energy_eV_per_atom": -0.352, "structure_is_by_analogy": true}, {"formula": "Cr", "share_of_atoms": 0.25}], "energy_above_that_mixture_meV_per_atom": 177}, "structure": {"cell": {"a": 5.568}, "sites": [["Cr", "4a", 0, 0, 0], ["Mn", "4c", 0.25, 0.25, 0.25], ["Fe", "4d", 0.75, 0.75, 0.75], ["Si", "4b", 0.5, 0.5, 0.5]], "relaxed_in": "r²SCAN", "before_relaxation": {"source": "a calculated one from the Open Quantum Materials Database", "space_group": "F-43m", "cell": {"a": 5.571}, "sites": [["Cr", "4a", 0, 0, 0], ["Mn", "4c", 0.25, 0.25, 0.25], ["Fe", "4d", 0.75, 0.75, 0.75], ["Si", "4b", 0.5, 0.5, 0.5]]}}, "notes_on_the_results": {"notes": ["The formation energy is relative to antiferromagnetic bcc Cr, antiferromagnetic δ-Mn (lower in r²SCAN than its usual form), ferromagnetic bcc Fe and diamond Si."]}, "run_times": {"relaxation_and_ground_state": ["The learned potential PET-OMat, first guess at the structure, which DFT may not use (4 atoms): 9 s on 4 vCPUs (Intel Xeon).", "r²SCAN single point (4 atoms, 6×6×6 k-mesh, spin-polarised): 28 s on 4 vCPUs (AMD EPYC).", "r²SCAN relaxation, 2 runs (4 atoms, spin-polarised): 15 s (1,024 k-points, 5 steps) and 26 s (9×9×9 k-mesh, 13 steps) on 4 vCPUs (AMD EPYC).", "r²SCAN relaxation, 5 runs (spin-polarised): from 10 s (4 atoms, 17×17×17 k-mesh, 5 steps) to 20 s (8 atoms, 500 k-points, 5 steps) on 16 vCPUs (AMD EPYC), summing to 76 s.", "r²SCAN single point, 16 runs (light settings): from 5 s (4 atoms, 1,024 k-points) to 45 s (8 atoms, 512 k-points, spin-polarised) on 4 vCPUs (AMD EPYC), summing to 3.5 min.", "r²SCAN single point, 2 runs (8 atoms, spin-polarised): 13 s (1,323 k-points) and 27 s (2,744 k-points) on 16 vCPUs (AMD EPYC).", "r²SCAN relaxation, with its SCF unconverged (8 atoms, 500 k-points, spin-polarised, 4 steps): 3.7 min on 16 vCPUs (AMD EPYC).", "r²SCAN relaxation (8 atoms, 500 k-points, spin-polarised, 14 steps): 10 min on 16 vCPUs (AMD EPYC).", "r²SCAN single point with band energies, 3 runs (4 atoms, 5,488 k-points, spin-polarised): from 15 s (bands at 11 k-points) to 26 s (bands at 177 k-points) on 4 vCPUs (AMD EPYC), summing to 64 s.", "Together these used 4.6 vCPU-hours."]}}